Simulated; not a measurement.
{"series": "Wet etching by H₂O₂, as an oxidant, with 3 further water molecules: Ge–SiH₃, with H or SiH₃ on the centre", "what_changes": "the number of SiH₃ groups on the centre", "about": "These values are gathered from the members' own records, and the series may have further members that aren't given here. A pair of members is compared in the methods that have both. The methods disagree on it if two put it in opposite orders, each by more than any stated margin, and it's otherwise too close to tell if one is within that margin. Signs are counted likewise. A percentage is null where the mean size is within the margin. Agreement between methods doesn't show that they're right.", "quantities": [{"quantity": "the free-energy barrier at 25 °C, in kJ/mol, as the largest rise from the separate reactants, their complex or an intermediate", "methods_and_checks": ["Each cluster is a free molecule, whose name gives the bond that breaks after a dash, or as atoms 1 and 2 of its SMILES, and one step's rate isn't a film's etch rate. The functionals' values are def2-TZVPD single points by PySCF 2.15.1, in SMD water unless another continuum is named, on B3LYP-D4's structures, which a learned potential proposed, and with B3LYP-D4's vibrations. Any CCSD(T) is Psi4 1.11's DLPNO, with MP2's correction to the basis limit and ωB97M-V's solvation. The separate reactants are the cluster alone, and the etchant with its waters, each at 1 mol/L but for water, which is pure. Every method's barrier is along the path whose top is the lowest found by ωB97M-V, though it may start from a minimum beside that path, and every method's highest free energy is on that same path, which needn't be the lowest by the other methods. These calculations missed their check against measurements. ωB97M-V's barriers are 13 kJ/mol (17%) off on average for molecules in water, and order 49 of 53 clearly different pairs rightly, but its differences are about as far off as the measured ones are large. Against films' etch rates it's 27 kJ/mol (30%) off for Si, Ge and their compounds, and 44 (54%) too low for metals' oxides. It orders only 24 of 35 clear pairs of films rightly, and wrongly makes nitride faster than silica in dilute HF, and Ge slower than Si in H₂O₂.", "In our oxidations by peroxides, ωB97M-V is on average 14 kJ/mol (about 12% of the barrier) above CCSD(T) at 100 highest saddles whose O–O is over 1.7 Å, by up to 49, but on average level with it at 292 shorter ones. So a barrier with a long O–O is probably too high, and its choice between two mechanisms with unlike O–O lengths is unreliable.", "The products' complex is the lowest oxidised form that was found, which may lie further steps beyond the last saddle."], "members": [{"member": "GeH₃–SiH₃", "note": "Oxidation in several steps.", "ωB97M-V": 137.8, "PBE0-D3(BJ)": 121.7, "r²SCAN-D4": 89.3, "LC-ωPBE-D3(BJ)": 157.1, "CCSD(T)": 142.2, "ωB97M-V in C-PCM": 141.8}, {"member": "GeH₂(SiH₃)–SiH₃", "note": "Oxidation in several steps.", "ωB97M-V": 131.7, "PBE0-D3(BJ)": 115.7, "r²SCAN-D4": 87.9, "LC-ωPBE-D3(BJ)": 148.8, "CCSD(T)": 133.8, "ωB97M-V in C-PCM": 138.9}, {"member": "GeH(SiH₃)₂–SiH₃", "note": "Oxidation in one step.", "ωB97M-V": 129.8, "PBE0-D3(BJ)": 115.2, "r²SCAN-D4": 88.2, "LC-ωPBE-D3(BJ)": 148.4, "ωB97M-V in C-PCM": 140.0}, {"member": "Ge(SiH₃)₃–SiH₃", "note": "Oxidation in one step.", "ωB97M-V": 122.3, "PBE0-D3(BJ)": 112.6, "r²SCAN-D4": 94.2, "LC-ωPBE-D3(BJ)": 141.0, "ωB97M-V in C-PCM": 136.7}], "agreement": {"margin": 4.0, "all methods": {"on_each_member's_sign": {"agree": 4, "disagree": 0}, "on_each_pair's_order": {"agree": 0, "disagree": 3, "too_close_to_tell": 3}}, "PBE0-D3(BJ) against ωB97M-V": {"on_each_member's_sign": {"agree": 4, "disagree": 0}, "on_each_pair's_order": {"agree": 3, "disagree": 0, "too_close_to_tell": 3}, "mean_difference": -14.1, "mean_absolute_difference_as_percent_of_the_mean_size": 10.8, "mean_absolute_difference_in_changes_between_members_as_percent_of_their_mean_size": 42.6}, "r²SCAN-D4 against ωB97M-V": {"on_each_member's_sign": {"agree": 4, "disagree": 0}, "on_each_pair's_order": {"agree": 0, "disagree": 3, "too_close_to_tell": 3}, "mean_difference": -40.5, "mean_absolute_difference_as_percent_of_the_mean_size": 31.1, "mean_absolute_difference_in_changes_between_members_as_percent_of_their_mean_size": 131.0}, "LC-ωPBE-D3(BJ) against ωB97M-V": {"on_each_member's_sign": {"agree": 4, "disagree": 0}, "on_each_pair's_order": {"agree": 5, "disagree": 0, "too_close_to_tell": 1}, "mean_difference": 18.4, "mean_absolute_difference_as_percent_of_the_mean_size": 14.1, "mean_absolute_difference_in_changes_between_members_as_percent_of_their_mean_size": 13.8}, "ωB97M-V in C-PCM against ωB97M-V": {"on_each_member's_sign": {"agree": 4, "disagree": 0}, "on_each_pair's_order": {"agree": 1, "disagree": 0, "too_close_to_tell": 5}, "mean_difference": 8.95, "mean_absolute_difference_as_percent_of_the_mean_size": 6.9, "mean_absolute_difference_in_changes_between_members_as_percent_of_their_mean_size": 70.7}, "CCSD(T) against ωB97M-V": {"on_each_member's_sign": {"agree": 2, "disagree": 0}, "on_each_pair's_order": {"agree": 1, "disagree": 0}, "mean_difference": 3.25, "mean_absolute_difference_as_percent_of_the_mean_size": 2.4, "mean_absolute_difference_in_changes_between_members_as_percent_of_their_mean_size": 37.7}}}, {"quantity": "the path's highest free energy above the separate reactants at 25 °C, in kJ/mol", "methods_and_checks": ["Each cluster is a free molecule, whose name gives the bond that breaks after a dash, or as atoms 1 and 2 of its SMILES, and one step's rate isn't a film's etch rate. The functionals' values are def2-TZVPD single points by PySCF 2.15.1, in SMD water unless another continuum is named, on B3LYP-D4's structures, which a learned potential proposed, and with B3LYP-D4's vibrations. Any CCSD(T) is Psi4 1.11's DLPNO, with MP2's correction to the basis limit and ωB97M-V's solvation. The separate reactants are the cluster alone, and the etchant with its waters, each at 1 mol/L but for water, which is pure. Every method's barrier is along the path whose top is the lowest found by ωB97M-V, though it may start from a minimum beside that path, and every method's highest free energy is on that same path, which needn't be the lowest by the other methods. These calculations missed their check against measurements. ωB97M-V's barriers are 13 kJ/mol (17%) off on average for molecules in water, and order 49 of 53 clearly different pairs rightly, but its differences are about as far off as the measured ones are large. Against films' etch rates it's 27 kJ/mol (30%) off for Si, Ge and their compounds, and 44 (54%) too low for metals' oxides. It orders only 24 of 35 clear pairs of films rightly, and wrongly makes nitride faster than silica in dilute HF, and Ge slower than Si in H₂O₂.", "In our oxidations by peroxides, ωB97M-V is on average 14 kJ/mol (about 12% of the barrier) above CCSD(T) at 100 highest saddles whose O–O is over 1.7 Å, by up to 49, but on average level with it at 292 shorter ones. So a barrier with a long O–O is probably too high, and its choice between two mechanisms with unlike O–O lengths is unreliable.", "The products' complex is the lowest oxidised form that was found, which may lie further steps beyond the last saddle."], "members": [{"member": "GeH₃–SiH₃", "ωB97M-V": 137.8, "PBE0-D3(BJ)": 121.7, "r²SCAN-D4": 89.3, "LC-ωPBE-D3(BJ)": 157.1, "CCSD(T)": 142.2, "ωB97M-V in C-PCM": 141.8}, {"member": "GeH₂(SiH₃)–SiH₃", "ωB97M-V": 131.7, "PBE0-D3(BJ)": 115.7, "r²SCAN-D4": 87.9, "LC-ωPBE-D3(BJ)": 148.8, "CCSD(T)": 133.8, "ωB97M-V in C-PCM": 138.9}, {"member": "GeH(SiH₃)₂–SiH₃", "ωB97M-V": 129.8, "PBE0-D3(BJ)": 115.2, "r²SCAN-D4": 88.2, "LC-ωPBE-D3(BJ)": 148.4, "ωB97M-V in C-PCM": 140.0}, {"member": "Ge(SiH₃)₃–SiH₃", "ωB97M-V": 122.3, "PBE0-D3(BJ)": 112.6, "r²SCAN-D4": 94.2, "LC-ωPBE-D3(BJ)": 141.0, "ωB97M-V in C-PCM": 136.7}], "agreement": {"margin": 4.0, "all methods": {"on_each_member's_sign": {"agree": 4, "disagree": 0}, "on_each_pair's_order": {"agree": 0, "disagree": 3, "too_close_to_tell": 3}}, "PBE0-D3(BJ) against ωB97M-V": {"on_each_member's_sign": {"agree": 4, "disagree": 0}, "on_each_pair's_order": {"agree": 3, "disagree": 0, "too_close_to_tell": 3}, "mean_difference": -14.1, "mean_absolute_difference_as_percent_of_the_mean_size": 10.8, "mean_absolute_difference_in_changes_between_members_as_percent_of_their_mean_size": 42.6}, "r²SCAN-D4 against ωB97M-V": {"on_each_member's_sign": {"agree": 4, "disagree": 0}, "on_each_pair's_order": {"agree": 0, "disagree": 3, "too_close_to_tell": 3}, "mean_difference": -40.5, "mean_absolute_difference_as_percent_of_the_mean_size": 31.1, "mean_absolute_difference_in_changes_between_members_as_percent_of_their_mean_size": 131.0}, "LC-ωPBE-D3(BJ) against ωB97M-V": {"on_each_member's_sign": {"agree": 4, "disagree": 0}, "on_each_pair's_order": {"agree": 5, "disagree": 0, "too_close_to_tell": 1}, "mean_difference": 18.4, "mean_absolute_difference_as_percent_of_the_mean_size": 14.1, "mean_absolute_difference_in_changes_between_members_as_percent_of_their_mean_size": 13.8}, "ωB97M-V in C-PCM against ωB97M-V": {"on_each_member's_sign": {"agree": 4, "disagree": 0}, "on_each_pair's_order": {"agree": 1, "disagree": 0, "too_close_to_tell": 5}, "mean_difference": 8.95, "mean_absolute_difference_as_percent_of_the_mean_size": 6.9, "mean_absolute_difference_in_changes_between_members_as_percent_of_their_mean_size": 70.7}, "CCSD(T) against ωB97M-V": {"on_each_member's_sign": {"agree": 2, "disagree": 0}, "on_each_pair's_order": {"agree": 1, "disagree": 0}, "mean_difference": 3.25, "mean_absolute_difference_as_percent_of_the_mean_size": 2.4, "mean_absolute_difference_in_changes_between_members_as_percent_of_their_mean_size": 37.7}}}, {"quantity": "the free energy of the whole reaction with the neutral reagent, between separate molecules with no explicit water at 25 °C, in kJ/mol", "methods_and_checks": ["Each cluster is a free molecule, whose name gives the bond that breaks after a dash, or as atoms 1 and 2 of its SMILES, and one step's rate isn't a film's etch rate. The functionals' values are def2-TZVPD single points by PySCF 2.15.1, in SMD water unless another continuum is named, on B3LYP-D4's structures, which a learned potential proposed, and with B3LYP-D4's vibrations. Any CCSD(T) is Psi4 1.11's DLPNO, with MP2's correction to the basis limit and ωB97M-V's solvation. The separate reactants are the cluster alone, and the etchant with its waters, each at 1 mol/L but for water, which is pure.", "Against eight measured equilibria, ωB97M-V's net reactions are 28 kJ/mol (109%) too favourable for the four in which HF replaces a borate's OH, and 6 (47%) off on average for the rest."], "members": [{"member": "GeH₃–SiH₃", "ωB97M-V": -427.3, "PBE0-D3(BJ)": -405.8, "r²SCAN-D4": -416.5, "LC-ωPBE-D3(BJ)": -420.4, "CCSD(T)": -434.1, "ωB97M-V in C-PCM": -424.4}, {"member": "GeH₂(SiH₃)–SiH₃", "ωB97M-V": -418.4, "PBE0-D3(BJ)": -397.1, "r²SCAN-D4": -407.7, "LC-ωPBE-D3(BJ)": -411.7, "CCSD(T)": -424.4, "ωB97M-V in C-PCM": -416.4}, {"member": "GeH(SiH₃)₂–SiH₃", "ωB97M-V": -410.6, "PBE0-D3(BJ)": -389.5, "r²SCAN-D4": -400.3, "LC-ωPBE-D3(BJ)": -403.6, "CCSD(T)": -415.7, "ωB97M-V in C-PCM": -409.4}, {"member": "Ge(SiH₃)₃–SiH₃", "ωB97M-V": -399.5, "PBE0-D3(BJ)": -378.0, "r²SCAN-D4": -389.4, "LC-ωPBE-D3(BJ)": -391.3, "CCSD(T)": -404.0, "ωB97M-V in C-PCM": -398.9}], "agreement": {"margin": 4.0, "all methods": {"on_each_member's_sign": {"agree": 4, "disagree": 0}, "on_each_pair's_order": {"agree": 6, "disagree": 0}}, "PBE0-D3(BJ) against ωB97M-V": {"on_each_member's_sign": {"agree": 4, "disagree": 0}, "on_each_pair's_order": {"agree": 6, "disagree": 0}, "mean_difference": 21.3, "mean_absolute_difference_as_percent_of_the_mean_size": 5.2, "mean_absolute_difference_in_changes_between_members_as_percent_of_their_mean_size": 1.5}, "r²SCAN-D4 against ωB97M-V": {"on_each_member's_sign": {"agree": 4, "disagree": 0}, "on_each_pair's_order": {"agree": 6, "disagree": 0}, "mean_difference": 10.5, "mean_absolute_difference_as_percent_of_the_mean_size": 2.5, "mean_absolute_difference_in_changes_between_members_as_percent_of_their_mean_size": 2.7}, "LC-ωPBE-D3(BJ) against ωB97M-V": {"on_each_member's_sign": {"agree": 4, "disagree": 0}, "on_each_pair's_order": {"agree": 6, "disagree": 0}, "mean_difference": 7.2, "mean_absolute_difference_as_percent_of_the_mean_size": 1.7, "mean_absolute_difference_in_changes_between_members_as_percent_of_their_mean_size": 5.0}, "CCSD(T) against ωB97M-V": {"on_each_member's_sign": {"agree": 4, "disagree": 0}, "on_each_pair's_order": {"agree": 6, "disagree": 0}, "mean_difference": -5.6, "mean_absolute_difference_as_percent_of_the_mean_size": 1.4, "mean_absolute_difference_in_changes_between_members_as_percent_of_their_mean_size": 8.6}, "ωB97M-V in C-PCM against ωB97M-V": {"on_each_member's_sign": {"agree": 4, "disagree": 0}, "on_each_pair's_order": {"agree": 6, "disagree": 0}, "mean_difference": 1.68, "mean_absolute_difference_as_percent_of_the_mean_size": 0.4, "mean_absolute_difference_in_changes_between_members_as_percent_of_their_mean_size": 8.4}}}]}